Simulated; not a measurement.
{"formula": "AgScTe2", "space_group": "R3m", "property": "refractive index and optical absorption", "method": {"name": "r²SCAN with spin–orbit coupling, by independent particles, with the shift that would give HSE06's gap without the coupling, and without excitons, local fields or phonons", "program": "dft", "known_error": "In our tests it missed 15 measured gaps of compounds of Tl, Pb or Bi by 0.4 eV on average, mostly too low, and eight refractive indices were 4% too high."}, "notes": ["Each transition is smeared by 0.1 eV, which limits how well an onset is placed.", "The onsets share the error of HSE06's gap. In our tests on 80 compounds of Cu or Ag, HSE06 missed the measured gap by 0.35 eV on average, and was usually too narrow.", "The remaining notes are on the crystal's structure and ground state.", "r²SCAN+rVV10 puts Cu's and Ag's filled d levels too high, so such a compound's gap is typically 0.6 to 1.1 eV too narrow, and can close.", "With spin–orbit coupling a gap in r²SCAN+rVV10 is usually too narrow, so it needn't be nearer the real one than the gap without."], "caution": "Some of these results are doubtful; see the notes after them.", "structure": {"cell": {"a": 4.229, "c": 22.278}, "sites": [["Ag", "3a", 0, 0, 0], ["Sc", "3a", 0, 0, 0.1425], ["Te", "3a", 0, 0, 0.3983], ["Te", "3a", 0, 0, 0.879]], "relaxed_in": "r²SCAN+rVV10", "starting_structure": "a calculated one from the Open Quantum Materials Database"}, "values": {"refractive_index_at_long_wavelengths": 3.11, "electronic_permittivity": 9.66, "refractive_index_at_589_nm": 3.87, "refractive_index_at_589_nm_by_polarisation": {"across c": 3.92, "along c": 3.78}, "birefringence_at_long_wavelengths": 0.053, "birefringence_at_589_nm": 0.142, "abbe_number": null, "onset_of_direct_absorption_at_1_per_μm_eV": 1.57, "onset_above_band_gap_eV": 0.91, "onset_of_direct_absorption_at_10_per_μm_eV": 1.94, "direct_absorption_at_589_nm_per_μm": 15, "efficiency_of_an_ideal_solar_cell_0.5_μm_thick_by_direct_absorption_percent": 8.7}, "ground_state": {"method": "r²SCAN+rVV10", "program": "dft", "energy_above_hull_meV_per_atom": 21, "magnetic_order": "none"}, "notes_on_the_results": {"notes": ["Every transition is moved up by 0.60 eV, which without the coupling would make the least direct gap 1.81 eV, as in HSE06. The coupling narrows r²SCAN's least direct gap by 0.28 eV, to 0.93 eV, which the shift makes 1.53 eV. It narrows r²SCAN's band gap by 0.28 eV, and the same change turns the 0.93 eV in HSE06 into 0.65 eV.", "Some polarisation reaches 1 per μm at 1.54 eV, and at 1.75 eV all of them do, a spread of 0.21 eV. By axis, it is first reached at 1.54 eV across c and 1.75 eV along c.", "Up to 9 eV, the mean ε₂, smoothed, has peaks of 12 at 2.7 eV, 10 at 3.9 eV and 10 at 4.7 eV.", "Light of 589 nm lies above the direct gap, so the index there is the real part of a complex one, which we haven't tested and which can change fast with the wavelength. The mean index rises by 0.0965 from 656 to 486 nm, for an Abbe number of 29.8, which doesn't count, since the crystal absorbs at or near those wavelengths.", "Sunlight (AM1.5G) offers 61.1 mA/cm² above the band gap of 0.65 eV, of which a film 500 nm thick on a mirror, with no reflection at its front, absorbs 26.5 by direct transitions. With only the radiative loss of a perfect absorber with that gap, a film's efficiency would be 8.7%. With so indirect a gap a real film also absorbs with a phonon's help, as silicon does, and could be far more efficient.", "Without the coupling, by the same functional and shift, absorption would reach 1 per μm at 1.81 eV, which is 0.88 eV above its band gap of 0.93 eV; the spread between polarisations would be 0.14 eV; at 589 nm the absorption would be 14 per μm and the index 4.10; a film's efficiency would be 10.9%.", "The remaining notes are on the crystal's structure and ground state.", "Another structure of this formula, one built by analogy with a form of AgScSe₂, in space group P-3m1, lies 17 meV per atom below the crystal."]}, "run_times": {"this_property": ["r²SCAN single point, 2 runs (4 atoms): 5 s (100 k-points) and 9 s (392 k-points) on 4 vCPUs (AMD EPYC).", "r²SCAN single point with band energies, 2 runs (4 atoms, 242 k-points): 7 s (bands at 20 k-points) and 17 s (bands at 150 k-points) on 4 vCPUs (AMD EPYC).", "HSE06 single point with band energies (4 atoms, 196 k-points, bands at 2 k-points): 31 s on 16 vCPUs (AMD EPYC).", "HSE06 single point (4 atoms, 196 k-points): 33 s on 16 vCPUs (AMD EPYC).", "r²SCAN+SOC single point with band energies (4 atoms, 196 k-points, with a search for the band edges over many further k-points): 10 s on 16 vCPUs (AMD EPYC).", "r²SCAN+SOC single point with independent-particle optics (4 atoms, 256 k-points, 16,384-point k-mesh for the optics, 54 empty bands): 30 min on 16 vCPUs (Intel Xeon).", "r²SCAN single point with independent-particle optics (4 atoms, 256 k-points, 16,384-point k-mesh for the optics, 27 empty bands): 2.8 min on 16 vCPUs (AMD EPYC).", "r²SCAN single point with independent-particle optics (4 atoms, 338 k-points, 27 empty bands): 18 min on 4 vCPUs (AMD EPYC).", "Together these used 10 vCPU-hours."]}}